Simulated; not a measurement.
{"film": "amorphous Ga₂O₃", "defect": "one added H", "method": "Plane-wave PAW DFT in VASP 6.6.1, with the potentials In_d, Ga_d_GW, Zn, O and H, at 450 eV, in a periodic amorphous cell of about 72 metal atoms, made self-consistent at the one k-point (¼, ¼, ¼). Each run begins with a rough one in PBEsol, which in a charged cell gives a BRMIX warning, as it starts from neutral atoms. Every run is a single point at a structure that r²SCAN relaxed in our DFT code, in a cell that a learned potential had quenched. A defect's structure is a minimum from a search about one site. It needn't be the lowest there, nor its charge the stable one. The cell has one defect for about 100 O, and a uniform background cancels any charge. Its O are matched to the perfect film's by the least movement, which also names any vacant site, and a distance from the defect is from the nearest of that site and its H. r²SCAN and LAK are meta-GGAs, and HSE06 is a screened hybrid. A shift is a core electron's binding energy, as XPS sees it, less its element's mean in the perfect cell. An initial-state shift has no hole, and is that of the depth of r²SCAN's 1s level, for the metals too. A shift with the hole comes from the cost in total energy of taking an electron from one atom's O 1s, In 3d, Ga 2p or Zn 2p shell and out of the cell, while the valence electrons relax, without spin, and the atoms and the other core electrons are held. That cost less the 1s level's depth is set against its mean over eight O, or two atoms of that metal, drawn at random from the perfect cell, and the difference is added to the initial-state shift. A defect's cell is aligned with the perfect one on the levels of the half of the atoms that lie furthest from the defect. The atoms described are any hydroxyl's O, the nearest metal to any H on metal and, where electrons are trapped, the nearby metal or pair of metals whose spheres gain most s electrons in r²SCAN. Beside an H, those must also match the metals that hold the electrons in our DFT code. If that leaves no O or no metal, the most changed one is added, which is that within 4 Å whose 1s level the defect moves most, up or down. In, Ga and Zn count as bonded to O within 2.65, 2.35 and 2.5 Å, and to H within 2.45, 2.2 and 2.25, and H to O within 1.3.", "film's_making": "The film is modelled by 8 cubic, periodic and stoichiometric cells of 180 atoms, with no surface and no hydrogen of their own. A learned potential cooled each from a melt, at 10 K/ps from 1,900 to 700 K, at no pressure. r²SCAN relaxed the cells to zero pressure, though a cube keeps a shear stress of about 1 GPa, and aged them: it put a vacancy (neutral, and +2) or a proton at each O, or a hydride beside each metal atom, relaxed, undid that and relaxed again, and kept any form that was over 0.04 eV lower with no O–O or metal–metal bond. A wider search can still find lower ones. A sputtered or ALD film isn't made so, and its structure may differ.", "known_errors": "An initial-state shift can have the wrong sign beside a defect: in our first 450 or so defects, r²SCAN's hole added 0.4 to 1.0 eV at a hydroxyl, and took 0.3 to 1.0 eV from a metal with trapped electrons, 0.2 ± 0.1 from a hydride's metal and 0.1 ± 0.2 from an O beside a vacancy. Beside a charged defect that was alone, with no free carriers, the shifts would be roughly 0.2 eV higher for each positive charge and lower for each negative one, which can be 100% of them, and that isn't added. The few drawn atoms leave the zero of the shifts with a hole unsure by about 0.04 eV, or 8% of a shift of 0.5 eV. In five defects' cells, a cutoff of 600 eV or four k-points moved r²SCAN's shifts by at most 0.01 eV, or 2% of their mean size. Between gases, such shifts were within about 5% of those of PySCF with all electrons, though each metal had only two or three gases. No larger cell was tried, and no second code has repeated a film.", "lab_check": "Against hydroxyls' measured O 1s shifts in eight crystalline hydroxides and oxyhydroxides, r²SCAN's were 14% (0.16 eV) off on average, mostly too small, which passes our bar of 25%. LAK's and HSE06's were 12% off. In amorphous InGaZnO₄, ZnGa₂O₄ and ZnAl₂O₄, seven separations of O 1s from a metal's line, less the same in that metal's own oxide, were 92% (0.23 eV) off in r²SCAN, which misses that bar, though the sources themselves scatter by 0.1 to 0.3 eV. The shifts of metal–metal bonds in GaSe and InSe had the right sign and were 33% too small, but are too few for a test. No shift at a vacancy or a hydride was checked.", "series": "XPS shifts: added H atoms in amorphous Ga₂O₃", "cell": {"name": "cell 4, site 104, from a search of the whole cell", "atoms_with_no_defect": "Ga72 O108", "side_Å": 12.82, "film's_density_g/cm³": 5.26}, "charge": "−1", "hydrogen_is": "a hydroxyl", "atoms_within_4_Å_of_the_defect_or_described_below,_by_their_numbers_in_this_cell,_xyz_in_Å": "H 180: 0.00 0.00 0.00; O 156: -0.29 -0.91 0.31; O 86: 0.91 1.22 -0.54; Ga 65: 2.10 0.02 -1.11; Ga 56: -2.03 -1.50 0.17; Ga 32: 0.37 -2.62 -0.51; O 155: 2.48 -0.43 0.98; O 104: 1.65 -1.71 -1.57; O 148: -1.22 -2.50 -1.67; O 157: -1.38 -0.16 -2.95; Ga 37: 0.76 2.94 -1.20; Ga 46: -2.06 0.97 2.36; Ga 35: 2.33 0.89 2.23; O 134: -2.94 -0.57 1.52; O 146: -0.74 2.42 -2.28; Ga 64: -0.43 -0.49 3.35; O 97: -2.55 2.16 0.99; Ga 71: -0.08 1.08 -3.40; O 99: -1.42 -3.24 0.63; O 160: -3.35 -0.86 -1.03; O 159: 1.68 0.60 -3.15; O 117: 1.32 -3.24 1.09; O 162: 1.69 2.64 2.23; Ga 63: -3.03 0.33 -2.35; O 168: 0.04 3.87 0.32; O 84: 1.32 0.27 3.69; Ga 54: 2.87 -2.19 1.59", "about_this_form": ["Unlike most, this form came from a search of the whole cell, and its H lies within 3.5 Å of the site.", "Its H is bonded as at charge +1, and metals nearby trap the two further electrons. Except in Ga-rich films with no In, such forms nearly always lie over their site's form at +1 in HSE06, even with the Fermi level at the conduction edge.", "The film doesn't go back once this defect is undone, so its changes include a lasting rearrangement."], "atoms": [{"line": "O 1s of atom 156", "is": "a hydroxyl's O", "neighbours_(and_how_many_O_each_metal_has)": "Ga at 1.85 Å (5 O), Ga at 2.01 Å (6 O); H at 1.003 Å", "from_the_defect_Å": 1.0, "in_the_perfect_film": "Ga at 1.87 Å (4 O), Ga at 1.90 Å (5 O), Ga at 1.91 Å (5 O)", "moved_from_there_Å": 2.02, "initial-state_shift_in_r²SCAN_eV": -0.07, "of_which_the_change_from_the_perfect_film_eV": -0.01, "shift_with_the_hole_eV": {"r²SCAN": 0.4, "LAK": 0.49, "HSE06": 0.38}}, {"line": "Ga 2p of atom 64", "is": "a metal with a share of the trapped electrons", "neighbours": "O at 1.88, 1.94 and 1.94 Å; nearest metal Ga at 2.41 Å", "from_the_defect_Å": 3.41, "in_the_perfect_film": "O at 1.86, 1.91, 1.92, 2.02 and 2.04 Å; nearest metal Ga at 2.92 Å", "moved_from_there_Å": 0.74, "s_electrons_gained_in_r²SCAN": 0.16, "initial-state_shift_in_r²SCAN_eV": -0.35, "of_which_the_change_from_the_perfect_film_eV": -0.19, "shift_with_the_hole_eV": {"r²SCAN": -0.73, "LAK": -0.8, "HSE06": -0.78}}, {"line": "Ga 2p of atom 46", "is": "a metal with a share of the trapped electrons", "neighbours": "O at 1.88, 1.97, 1.97 and 2.19 Å; nearest metal Ga at 2.41 Å", "from_the_defect_Å": 3.28, "in_the_perfect_film": "O at 1.85, 1.90, 1.94, 1.96 and 2.09 Å; nearest metal Ga at 2.91 Å", "moved_from_there_Å": 0.19, "s_electrons_gained_in_r²SCAN": 0.13, "initial-state_shift_in_r²SCAN_eV": -0.46, "of_which_the_change_from_the_perfect_film_eV": -0.26, "shift_with_the_hole_eV": {"r²SCAN": -0.83, "LAK": -0.91, "HSE06": -0.89}}], "other_atoms_within_4_Å": {"columns": "the atom (and its neighbours), its distance from the defect in Å, its initial-state shift in r²SCAN, and the change in that from the perfect film, in eV", "rows": ["O 86 (Ga2, was Ga3) 1.61 -1.07 -1.08", "Ga 65 (5 O) 2.37 -0.15 -0.44", "Ga 56 (5 O) 2.53 -0.06 -0.16", "Ga 32 (6 O, was 5 O) 2.70 -0.22 -0.44", "O 155 (Ga3) 2.70 -0.42 -0.01", "O 104 (Ga3) 2.85 0.21 -0.44", "O 148 (Ga4, was Ga3) 3.25 -0.58 -0.48", "O 157 (Ga3) 3.26 -0.03 0.10", "Ga 37 (5 O) 3.26 -0.41 -0.18", "Ga 35 (4 O) 3.34 -0.03 0.01", "O 134 (Ga3) 3.35 -0.51 -0.09", "O 146 (Ga3) 3.40 -0.41 -0.12", "O 97 (Ga3) 3.48 -0.45 -0.09", "Ga 71 (4 O) 3.57 -0.08 -0.09", "O 99 (Ga4) 3.60 -0.33 -0.36", "O 160 (Ga3) 3.61 0.14 0.07", "O 159 (Ga3) 3.62 -0.24 -0.68", "O 117 (Ga4) 3.67 0.07 -0.23", "O 162 (Ga3) 3.84 0.20 0.10", "Ga 63 (4 O) 3.85 -0.12 0.19", "O 168 (Ga3) 3.89 -0.12 -0.09", "O 84 (Ga3, was Ga4) 3.93 -0.01 0.58", "Ga 54 (5 O) 3.95 -0.24 -0.30"]}, "initial-state_shifts_in_r²SCAN_of_the_cell's_107_O_other_than_a_hydroxyl's": {"mean_change_from_the_perfect_film_of_the_15_within_4_Å_eV": -0.19, "greatest_eV": {"here": 0.84, "at_the_same_sites_in_the_perfect_film": 0.87}, "number_over_+0.8_eV": {"here": 1, "at_the_same_sites_in_the_perfect_film": 2}}, "rough_addition_to_the_shifts_beside_the_defect_if_it_were_alone,_with_no_background_or_free_carriers,_as_a_point_charge_in_the_film's_calculated_static_permittivity_eV": -0.24, "mean_seconds_for_one_hole_on_16_vCPUs,_with_the_last_two_starting_from_r²SCAN's_orbitals": {"the start in PBEsol": 311, "r²SCAN": 350, "LAK": 340, "HSE06": 2898}, "run_times": ["r²SCAN ground state, with core levels and field gradients, in VASP, 2 runs (180 to 181 atoms): 483 to 538 s each on 16 vCPUs (Intel Xeon).", "single points with a core hole in r²SCAN, then LAK, then HSE06, in VASP, 3 runs (181 atoms): 2,767 to 4,750 s each on 16 vCPUs (AMD EPYC).", "LAK ground state, with core levels and field gradients, in VASP (181 atoms): 671 s on 16 vCPUs (AMD EPYC).", "HSE06 ground state, with core levels and field gradients, in VASP (181 atoms): 4,058 s on 16 vCPUs (AMD EPYC)."]}